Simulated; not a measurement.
{"formula": "Sc4Pt3", "space_group": "R-3m", "property": "electric field gradients and quadrupole couplings", "method": {"name": "r²SCAN", "program": "dft", "known_error": "These runs use's own PAW data, which differ from the ground state's."}, "notes": ["The gradients are for atoms at rest. Vzz is the tensor's principal value of largest size. A coupling is the size of eQVzz/h, for the isotope's tabulated quadrupole moment Q (Stone, IAEA, INDC(NDS)-0833, 2021). A site's number counts its element's sites in the structure's order.", "Spin–orbit coupling is left out, which can move the gradients at and beside Pt. In our tests it moved some heavy elements' by next to nothing, and Bi's in Bi₂Se₃ by over half."], "caution": "Some of these results are doubtful; see the notes after them.", "values": {"sites": {"Sc1": {"Vzz_1e21_V_per_m2": -3.81, "asymmetry": 0.0, "isotope": "45Sc", "quadrupole_coupling_size_MHz": 20.3, "highest_NQR_line_MHz": 4.34}, "Sc2": {"Vzz_1e21_V_per_m2": 3.78, "asymmetry": 0.0, "isotope": "45Sc", "quadrupole_coupling_size_MHz": 20.1, "highest_NQR_line_MHz": 4.31}, "Pt1": {"Vzz_1e21_V_per_m2": 0.83, "asymmetry": 0.0, "Vzz_axis": "along c (towards a neighbouring Sc)"}, "Pt2": {"Vzz_1e21_V_per_m2": 0.53, "asymmetry": 0.0, "Vzz_axis": "along c (towards a neighbouring Sc)"}}}, "structure": {"cell": {"a": 4.596, "c": 22.369}, "sites": [["Sc", "6c", 0, 0, 0.1272], ["Sc", "6c", 0, 0, 0.3777], ["Pt", "3a", 0, 0, 0], ["Pt", "6c", 0, 0, 0.2505]], "relaxed_in": "r²SCAN", "starting_structure": "a calculated one from the Alexandria database"}, "ground_state": {"method": "r²SCAN", "program": "dft", "energy_above_hull_meV_per_atom": 4, "magnetic_order": "none"}, "notes_on_the_results": {"notes": ["At Pt1, a coarser mesh of k-points changes the gradient by 9%.", "At Pt2, a coarser mesh of k-points changes the gradient by 9%.", "By Löwdin's projections in the DFT code, Pt1's d orbitals hold 8.99 electrons, and dxy + dx²−y² − (dxz + dyz)/2 − dz² is +0.01, with z along the axis of Vzz; Pt2's d orbitals hold 8.99 electrons, and dxy + dx²−y² − (dxz + dyz)/2 − dz² is +0.01, with z along the axis of Vzz. These counts move charge from anions to cations, so they compare only between sites with like neighbours, and to about 0.03 electron. A positive imbalance makes Vzz more positive, but uneven p orbitals, which aren't counted, often outweigh it.", "The gradient at Pt1 and Pt2 is what is left of large parts that cancel.", "At Sc1 and Sc2, a coarser mesh of k-points may change the gradient by up to a quarter, or by 0.04 × 10²¹ V/m² where it is small.", "We haven't compared a gradient at Pt1 and Pt2 with measurement, so the known error doesn't cover it."]}, "run_times": {"this_property": ["r²SCAN single point with electric field gradients (7 atoms, 2,916 k-points): 34 s on 4 vCPUs (Intel Xeon).", "r²SCAN single point with electric field gradients on a coarser k-mesh as a check (7 atoms, 1,372 k-points): 50 s on 4 vCPUs (Intel Xeon).", "r²SCAN single point (7 atoms, 864 k-points): 16 s on 4 vCPUs (AMD EPYC).", "Together these used 6.7 vCPU-minutes."]}}